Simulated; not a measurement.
{"title": "an adsorbed NbOF₂ taking F from the terrace, and leaving as NbOF₃, on Nb(110) with 1 F on the cell's terrace", "sort": "a metal adatom's uptake of a ligand, and its desorption", "process": "chemical etching, by neutral molecules or atoms in a vacuum, with no ions, light or solvent", "equation": "*NbOF₂ + *F → NbOF₃(g)", "notation": "A star marks an atom or group that is bound to the metal, and (g) one molecule in the gas. The adatom is written with every ligand that touches it, whether or not that also touches the terrace.", "surface": "Nb(110), with one Nb adatom as *NbOF₂, and 1 further F on the terrace in each cell (0.8 per nm²). A learned potential relaxed 240 arrangements, and DFT 3 of the lowest that have just those ligands on the adatom, a further F near it and a whole terrace. The lowest that kept those ligands and the terrace in DFT began the search for paths. But the energies count from a form that r²SCAN+rVV10 puts about 0.09 eV lower. It came from a later check, which compared the minima that DFT had already met with any new ones that a learned potential proposed and DFT relaxed, with the further F at any distance. Another may be lower still.", "series": [{"series": "A metal's adatom takes a ligand from the terrace and desorbs (the element that it takes: F; the atoms of that element that it already has: 2; its other ligands, which are O atoms: 1; the atoms of that element on the cell's terrace: 1)", "what_changes": "the metal and its face", "here": "Nb on Nb(110)"}, {"series": "A metal's adatom takes a ligand from the terrace and desorbs (the metal and its face: Nb on Nb(110); the atoms of that element that it already has: 2; its other ligands, which are O atoms: 1; the atoms of that element on the cell's terrace: 1)", "what_changes": "the element that it takes", "here": "F"}, {"series": "A metal's adatom takes a ligand from the terrace and desorbs (the metal and its face: Nb on Nb(110); the element that it takes: F; its other ligands, which are O atoms: 1; the atoms of that element on the cell's terrace: 1)", "what_changes": "the atoms of that element that it already has", "here": 2}, {"series": "A metal's adatom takes a ligand from the terrace and desorbs (the metal and its face: Nb on Nb(110); the element that it takes: F; the atoms of that element that it already has: 2; the atoms of that element on the cell's terrace: 1)", "what_changes": "its other ligands, which are O atoms", "here": 1}, {"series": "A metal's adatom takes a ligand from the terrace and desorbs (the metal and its face: Nb on Nb(110); the element that it takes: F; the atoms of that element that it already has: 2; its other ligands, which are O atoms: 1)", "what_changes": "the atoms of that element on the cell's terrace", "here": 1}], "method": {"slab": "The slab was cut from the bulk crystal, with 4 atomic layers. The lowest 2 are held at the bulk's places. For this record DFT relaxed all but the 32 held atoms of the slab's 69 (Nb₆₅OF₃), in a periodic cell of 11.41 by 11.41 Å at 109° (1.23 nm²) that is 22.5 Å high.", "dft": "Plane-wave PAW DFT, with a cutoff of 570 eV (around which the plane waves fade out), a 3×3 mesh of k-points centred on Γ, Gaussian smearing of 0.2 eV and a dipole correction. Each gas is one molecule in a box, at the same cutoff. Structures were converged on r²SCAN+rVV10's own forces, to 0.03 eV/Å unless a doubt says otherwise, by our optimiser, in which a learned potential only chooses the next point. Each energy is then a single point with a search for lower electronic states, magnetic ones included. The values in rev-vdW-DF2 and RPBE are such single points on r²SCAN+rVV10's structures, and not those methods' own minima or saddles. RPBE has no dispersion term, so can put a state that dispersion binds, as it does a large adsorbed molecule, far too high.", "search": "Paths were searched with the potential PET-MAD (PET-MAD-S 1.6, learned from r²SCAN without spin), with D3(BJ) added. From 2 choices of reacting atoms it relaxed 109 poses with the bonds half made, tried to climb from 2 of them to saddles, and drove the bonds from 10 other starts, and found 12 paths, repeats included. The choices were of these sorts: with F pulled along the terrace; with F pulled off the terrace. 8 of the lowest paths were then tried in DFT. The record gives the lowest, preferring those without side reactions. Each saddle has a negative curvature in DFT, and was followed down on both sides. A lower path, or another reaction altogether, may exist. Beside those counts, a second search from 23 new starts, with another learned potential, offered DFT two further paths. A further search with the first potential set a terrace's F down all around the group, and pulled it in from 8 places where it came to rest. That gave no path, or none that looked clearly better, for DFT to follow. The path leaves out a move of over 1 Å on the terrace. So a learned potential tried 356 hops, turns and uptakes, in search of a whole route, with any minima that the terrace's symmetry or an exchange of like atoms relates taken as one. DFT sized 4 routes, by a few steps of relaxation at new minima, and across the proposed modes of new saddles. DFT tried and failed to follow 1 route to a sound product.", "zero_point_terms": "They are harmonic, from the vibrations of 8 atoms at and around the reacting bonds, with all the others held.", "warnings": "The optimiser's points go through the program's interface for dynamics, which can warn of a trajectory's energy whenever the search jumps to an unrelated structure. A real change of electronic state at a given structure shows against its single point, and is then listed as a doubt."}, "known_errors": ["This sort of step hasn't been checked against measurements. In a related check of 14 measured bonds of H, O, Cl and I atoms to metals, r²SCAN+rVV10 overbound by a mean 12% (28% in the four with a halogen), where RPBE erred by 5%.", "In 25 such steps whose site and path were searched again, from other seeds and harder, the barrier moved by a mean 0.09 eV (16%). It fell by 0.1 to 0.2 eV in four, and rose by 0.1 to 0.5 eV in six. ", "Energies are electronic ones, extrapolated to no smearing, with no zero-point, thermal or entropy terms and no spin–orbit coupling. They hold for this slab and coverage, and the slab's size wasn't varied for this case.", "The adatom stands for one that a step edge, an ion or earlier etching has supplied, and the cost of making it isn't included. Real metals often etch through a thicker reacted layer, or as dimers and trimers, which weren't calculated."], "doubts": ["Some of these results are doubtful; see the notes after them."], "reacting_bonds": {"mechanism_searched": "The adatom binds one more F, which may also stay bound to the terrace. The path ends at the adsorbed NbOF₃, if that has a minimum, and the desorption is then given only as an energy.", "bonds_to_form": ["Nb65–F69"], "bonds_free_to_break_or_stay": ["Nb64–F69", "Nb63–F69"]}, "outcome": "One saddle was found on the path. The step's largest rise is from the surface before the step to the products apart. The barrier counts from before a move of 3.3 Å to the path's start, whose own saddle wasn't located. At the path's end the new ligand is on 3 terrace atoms.", "values": [{"quantity": "barrier", "definition": "The energy of the saddle less that of the surface before the step. The path itself starts 0.10 eV above the latter, and no saddle between those two was converged.", "eV": {"r²SCAN+rVV10": 0.66, "rev-vdW-DF2": 0.6, "RPBE": 0.55}, "agreement": "The slab's 2 methods with dispersion span 0.06 eV, or 9% of r²SCAN+rVV10's value.", "zero_point_term_to_add_eV": {"r²SCAN+rVV10": -0.02}}, {"quantity": "reverse barrier", "definition": "The energy of the saddle less that of the path's end.", "eV": {"r²SCAN+rVV10": 0.13, "rev-vdW-DF2": 0.03, "RPBE": -0.1}, "agreement": "The slab's 2 methods with dispersion span 0.10 eV, or 77% of r²SCAN+rVV10's value. RPBE, without dispersion, has the opposite sign to r²SCAN+rVV10.", "zero_point_term_to_add_eV": {"r²SCAN+rVV10": 0.0}}, {"quantity": "largest rise", "definition": "Each method's own largest rise from one state to a later one, between the reactants and the products, among the states that it calculated. In r²SCAN+rVV10 it's from the surface before the step to the products apart.", "eV": {"r²SCAN+rVV10": 3.98, "rev-vdW-DF2": 3.3, "RPBE": 1.88}, "agreement": "The slab's 2 methods with dispersion span 0.68 eV, or 17% of r²SCAN+rVV10's value.", "zero_point_term_to_add_eV": {"r²SCAN+rVV10": -0.01}}, {"quantity": "reaction energy", "definition": "The energy of the products apart less that of the surface before the step. It's negative where the step releases energy. The surface after was relaxed from this path's end, and may not be in its lowest form.", "eV": {"r²SCAN+rVV10": 3.98, "rev-vdW-DF2": 3.3, "RPBE": 1.88}, "agreement": "The slab's 2 methods with dispersion agree on the sign, and span 0.68 eV, or 17% of r²SCAN+rVV10's value. RPBE, without dispersion, has the same sign as r²SCAN+rVV10.", "zero_point_term_to_add_eV": {"r²SCAN+rVV10": -0.01}}, {"quantity": "reaction energy before anything leaves", "definition": "The energy of the path's end less that of the surface before the step. The path's end may not be the adsorbed product's lowest form.", "eV": {"r²SCAN+rVV10": 0.53, "rev-vdW-DF2": 0.57, "RPBE": 0.65}, "agreement": "The slab's 2 methods with dispersion agree on the sign, and span 0.04 eV, or 8% of r²SCAN+rVV10's value. RPBE, without dispersion, has the same sign as r²SCAN+rVV10.", "zero_point_term_to_add_eV": {"r²SCAN+rVV10": -0.02}}, {"quantity": "desorption energy of what leaves", "definition": "The energy of the products apart less that of the path's end. It includes the surface's relaxation afterwards, and no barrier to it was searched for. The path's end may not be the adsorbed product's lowest form.", "eV": {"r²SCAN+rVV10": 3.45, "rev-vdW-DF2": 2.74, "RPBE": 1.23}, "agreement": "The slab's 2 methods with dispersion agree on the sign, and span 0.71 eV, or 21% of r²SCAN+rVV10's value. RPBE, without dispersion, has the same sign as r²SCAN+rVV10.", "zero_point_term_to_add_eV": {"r²SCAN+rVV10": 0.01}}, {"quantity": "reaction energy to the lowest adsorbed product found", "definition": "The energy of the lowest adsorbed product of a separate search, to which no path was calculated, less that of the surface before the step. In it the adatom is on 2 terrace atoms, and has F at 1.88 Å (clear of the terrace), F at 2.02 Å (on 1 terrace atom), F at 2.07 Å (on 1 terrace atom) and O at 2.10 Å (on 3 terrace atoms).", "eV": {"r²SCAN+rVV10": 0.33, "rev-vdW-DF2": 0.29, "RPBE": 0.23}, "agreement": "The slab's 2 methods with dispersion agree on the sign, and span 0.04 eV, or 12% of r²SCAN+rVV10's value. RPBE, without dispersion, has the same sign as r²SCAN+rVV10."}, {"quantity": "desorption energy from the lowest adsorbed product found", "definition": "The energy of the products apart less that of this adsorbed product. No barrier to it was searched for.", "eV": {"r²SCAN+rVV10": 3.65, "rev-vdW-DF2": 3.02, "RPBE": 1.65}, "agreement": "The slab's 2 methods with dispersion agree on the sign, and span 0.63 eV, or 17% of r²SCAN+rVV10's value. RPBE, without dispersion, has the same sign as r²SCAN+rVV10."}], "rate_constants": {"about": "log₁₀ of rates in s⁻¹ over one saddle at one site, by harmonic transition-state theory. Each takes its method's energies, and r²SCAN+rVV10's quantum vibrations of the atoms that the zero-point terms cover, with those under 50 cm⁻¹ raised to that. The spread is that of the methods with dispersion. It isn't the whole error, since tunnelling, other paths, anharmonic motion and the other atoms' entropy are left out. None is given where a barrier is too low for the theory, or from a molecule that the method binds by under 3kT. They haven't been checked against measurements, and aren't rates of growth or etching.", "tables": [{"of": "From the surface before the step over the saddle. The products lie above this saddle, so the whole step can be far slower.", "rates": [{"celsius": 25, "log10_per_second": {"r²SCAN+rVV10": 1.9, "rev-vdW-DF2": 3.0, "RPBE": 3.8}, "spread_in_decades": 1.1}, {"celsius": 250, "log10_per_second": {"r²SCAN+rVV10": 6.7, "rev-vdW-DF2": 7.3, "RPBE": 7.7}, "spread_in_decades": 0.6}, {"celsius": 600, "log10_per_second": {"r²SCAN+rVV10": 9.2, "rev-vdW-DF2": 9.6, "RPBE": 9.9}, "spread_in_decades": 0.4}]}, {"of": "Backwards from the path's end over the saddle.", "rates": [{"celsius": 25, "log10_per_second": {"r²SCAN+rVV10": 10.1, "rev-vdW-DF2": 11.8, "RPBE": null}, "spread_in_decades": 1.7}, {"celsius": 250, "log10_per_second": {"r²SCAN+rVV10": 11.1, "rev-vdW-DF2": 12.0, "RPBE": null}, "spread_in_decades": 0.9}, {"celsius": 600, "log10_per_second": {"r²SCAN+rVV10": 11.6, "rev-vdW-DF2": 12.2, "RPBE": null}, "spread_in_decades": 0.6}]}]}, "notes": ["rev-vdW-DF2's values are less sure, since the program warned of the surface before the step, the saddle and the path's end (density in vacuum)."], "states": {"about": "All of these are r²SCAN+rVV10's, unless a key names another method. An atom's number is its place in the cell, and a bonded neighbour is any atom within about 1.3 times the sum of the covalent radii, which at a saddle can be a mere contact. Energies count from the surface before the step, with any arriving gas far away. An imaginary wavenumber is from DFT's curvature along a direction that the optimiser's model gave, so its size is a lower limit. Where a molecule has no bound empty level, its LUMO is a state of its box. A d band's centre is taken from 10 eV below the Fermi level to 5 eV above. The dipole is the whole cell's, and is positive where its positive end is on top.", "in_order": [{"state": "the surface before the step", "is": "a minimum", "energy_eV": 0.0, "lengths_Å": {"Nb65–F69": 4.6, "Nb64–F69": 2.19, "Nb63–F69": 4.67}, "bonded_neighbours_Å": {"Nb63": "10 Nb at 2.75 to 3.33", "Nb64": "F69 2.19, 10 Nb at 2.70 to 3.33", "Nb65": "F67 1.89, F68 2.03, O66 2.01, Nb56 2.63, Nb52 2.86, Nb53 2.96", "F69": "Nb64 2.19, Nb49 2.23, Nb61 2.24"}, "bader_charges_e": {"Nb63": -0.12, "Nb64": 0.18, "Nb65": 1.46, "F69": -0.79}, "work_function_eV": 4.65, "d_band_centres_from_the_fermi_level_eV": {"Nb63": 0.74, "Nb64": 0.66, "Nb65": 0.41}, "dipole_e_Å": 0.04}, {"state": "the path's start", "is": "a minimum", "energy_eV": 0.1, "lengths_Å": {"Nb65–F69": 3.62, "Nb64–F69": 2.21, "Nb63–F69": 2.22}, "other_bonds_since_the_reactants": "Nb49–Nb65, Nb49–F68, Nb52–F69, Nb56–O66 and Nb57–O66 formed, and Nb49–O66, Nb49–F69, Nb52–O66, Nb53–F68 and Nb61–F69 parted"}, {"state": "the saddle", "is": "a saddle", "energy_eV": 0.66, "lengths_Å": {"Nb65–F69": 2.3, "Nb64–F69": 2.2, "Nb63–F69": 3.67}, "angles_deg": {"Nb64–F69–Nb65": 145, "Nb63–F69–Nb65": 109}, "imaginary_wavenumber_per_cm": 47, "bonded_neighbours_Å": {"Nb63": "10 Nb at 2.73 to 3.27", "Nb64": "F69 2.20, 10 Nb at 2.74 to 3.42", "Nb65": "F67 1.88, F68 2.03, F69 2.30, O66 1.90, Nb52 2.57, Nb56 3.07, Nb53 3.16, Nb49 3.30", "F69": "Nb64 2.20, Nb65 2.30, Nb52 2.36"}, "bader_charges_e": {"Nb63": -0.08, "Nb64": 0.17, "Nb65": 1.8, "F69": -0.8}, "work_function_eV": 4.61, "dipole_e_Å": 0.07, "other_bonds_since_the_reactants": "Nb49–Nb65, Nb49–F68, Nb52–F69 and Nb56–O66 formed, and Nb49–O66, Nb49–F69, Nb52–O66, Nb53–F68 and Nb61–F69 parted"}, {"state": "the path's end", "is": "a minimum", "energy_eV": 0.53, "lengths_Å": {"Nb65–F69": 2.34, "Nb64–F69": 2.49, "Nb63–F69": 4.09}, "bonded_neighbours_Å": {"Nb63": "10 Nb at 2.76 to 3.27", "Nb64": "F69 2.49, 10 Nb at 2.68 to 3.32", "Nb65": "F67 1.88, F68 2.10, F69 2.34, O66 2.03, Nb52 2.59, Nb56 2.87, Nb53 3.00, Nb49 3.46", "F69": "Nb52 2.33, Nb49 2.34, Nb65 2.34, Nb64 2.49"}, "bader_charges_e": {"Nb63": -0.09, "Nb64": 0.05, "Nb65": 1.58, "F69": -0.8}, "work_function_eV": 4.56, "dipole_e_Å": 0.1, "other_bonds_since_the_reactants": "Nb49–F68, Nb52–F69, Nb56–O66 and Nb57–O66 formed, and Nb49–O66, Nb52–O66 and Nb61–F69 parted"}, {"state": "the surface after the step", "is": "a minimum", "bonded_neighbours_Å": {"Nb63": "10 Nb at 2.77 to 3.29", "Nb64": "10 Nb at 2.77 to 3.29"}, "bader_charges_e": {"Nb63": -0.11, "Nb64": -0.11}, "work_function_eV": 4.67, "dipole_e_Å": 0.04}, {"state": "the leaving gas", "is": "a molecule of NbOF₃", "lengths_Å": {"Nb65–F69": 1.86}, "bonded_neighbours_Å": {"Nb65": "O66 1.69, F68 1.86, F69 1.86, F67 1.86", "F69": "Nb65 1.86"}, "bader_charges_e": {"Nb65": 2.81, "F69": -0.64}, "homo_lumo_gap_eV": {"r²SCAN+rVV10": 6.22}}]}, "structures": {"about": "Positions in Å of the reacting groups and the atoms that hold them, with the vacuum along +z. The minima and saddles are r²SCAN+rVV10's. The slab is periodic in its plane, so two bonded atoms may be printed a cell apart.", "the path's start": "Nb49 3.80 5.46 13.20; Nb52 4.79 2.62 12.98; Nb53 6.60 5.56 12.75; Nb56 7.65 2.70 12.93; Nb57 9.36 5.37 13.05; Nb63 2.88 -0.02 12.97; Nb64 1.78 2.76 12.90; Nb65 5.86 4.07 14.97; O66 7.71 4.33 14.26; F67 5.72 3.37 16.72; F68 4.07 5.08 15.24; F69 3.18 1.75 14.28", "the saddle": "Nb49 3.82 5.47 13.09; Nb52 4.72 2.54 12.82; Nb53 6.67 5.44 12.93; Nb56 7.60 2.67 13.00; Nb57 9.51 5.40 12.91; Nb63 2.88 -0.08 12.87; Nb64 1.85 2.68 12.97; Nb65 5.50 3.46 15.10; O66 7.21 4.11 14.58; F67 5.38 2.11 16.40; F68 4.62 5.29 15.13; F69 3.28 3.15 14.58", "the path's end": "Nb49 3.77 5.44 13.04; Nb52 4.80 2.56 12.83; Nb53 6.59 5.52 12.87; Nb56 7.72 2.68 12.92; Nb57 9.33 5.35 13.05; Nb63 2.89 -0.07 12.90; Nb64 1.89 2.70 12.96; Nb65 5.89 3.51 14.98; O66 7.66 4.26 14.32; F67 5.89 2.25 16.37; F68 5.29 5.51 14.79; F69 3.60 3.63 14.51"}, "notes_on_the_results": {"doubts": ["At the saddle none of the step's own bonds is clearly forming or breaking: each is either well beyond a bond's length or little changed by the unstable mode, in which F69 moves most. So it's either a very loose saddle or that of another motion on the way, such as a group's turning. Values that rest on it are this path's, and a better path may lie lower.", "The program warned of the electronic state or energy of the path's start (density in vacuum)."]}, "run_times": ["search for an adatom's site with the learned potential PET-MAD and D3(BJ), 2 runs (69 atoms): 587 to 704 s each on 16 vCPUs (AMD EPYC).", "r²SCAN+rVV10 relaxation, with the learned potential PET-MAD choosing the steps, 12 runs (64 to 69 atoms): 191 to 843 s each on 16 vCPUs (AMD EPYC, AMD EPYC 9755, Intel Xeon).", "r²SCAN+rVV10 single point, with a search for lower electronic states, 13 runs (64 to 69 atoms): 802 to 2,480 s each on 16 vCPUs (AMD EPYC, AMD EPYC 9755, Intel Xeon).", "r²SCAN+rVV10 relaxations of a molecule in the DFT code, from several shapes and spins (5 atoms): 282 s on 8 vCPUs (AMD EPYC).", "search for the step's paths with the learned potential PET-MAD and D3(BJ) (69 atoms): 1,389 s on 16 vCPUs (AMD EPYC).", "starts for a second search with the learned potential PET-MAD and D3(BJ) (69 atoms): 303 s on 8 vCPUs (AMD EPYC).", "searches for saddles and their ends with a learned potential, and not DFT, 8 runs (69 atoms): 26 to 126 s each on one shared H100.", "single points on a second search's paths with the learned potential PET-MAD and D3(BJ) (69 atoms): 66 s on 4 vCPUs (AMD EPYC).", "r²SCAN+rVV10 search for saddles and their ends in the DFT code, with the learned potential PET-MAD choosing the steps, 2 runs (69 atoms): 6,210 to 12,583 s each on 16 vCPUs (AMD EPYC).", "r²SCAN+rVV10 relaxation of a molecule in the DFT code, with the learned potential PET-MAD choosing the steps, 2 runs (5 atoms): 45 to 62 s each on 8 vCPUs (AMD EPYC, Intel Xeon).", "r²SCAN+rVV10 single point of a molecule in the DFT code, with a search for lower electronic states, 2 runs (5 atoms): 49 to 100 s each on 8 vCPUs (AMD EPYC).", "rev-vdW-DF2 single point of a molecule in the DFT code, with a search for lower electronic states (5 atoms): 49 s on 8 vCPUs (AMD EPYC).", "RPBE single point of a molecule in the DFT code, with a search for lower electronic states (5 atoms): 24 s on 8 vCPUs (AMD EPYC).", "rev-vdW-DF2 single point, with a search for lower electronic states, 2 runs (69 atoms): 445 to 593 s each on 16 vCPUs (AMD EPYC 9755, Intel Xeon).", "RPBE single point, with a search for lower electronic states, 2 runs (69 atoms): 383 to 558 s each on 16 vCPUs (AMD EPYC 9755, Intel Xeon).", "rev-vdW-DF2 single points on 3 structures in the DFT code, with a search for lower electronic states (69 atoms): 1,213 s on 16 vCPUs (AMD EPYC).", "RPBE single points on 3 structures in the DFT code, with a search for lower electronic states (69 atoms): 1,023 s on 16 vCPUs (AMD EPYC).", "r²SCAN+rVV10 force constants by finite differences in the DFT code, 4 runs (64 to 69 atoms): 510 to 3,042 s each on 16 vCPUs (AMD EPYC, AMD EPYC 9755, Intel Xeon).", "r²SCAN+rVV10 force constants by finite differences in the DFT code (5 atoms): 192 s on 8 vCPUs (AMD EPYC).", "search for paths from an adatom's other sides with the learned potential PET-MAD and D3(BJ) (69 atoms): 1,495 s on 16 vCPUs (AMD EPYC).", "relaxations with a learned potential, and not DFT (69 atoms): 1 s on one shared H100.", "r²SCAN+rVV10 rough relaxation of a proposed saddle across its mode in the DFT code, with the learned potential PET-MAD choosing the steps, 16 runs (69 atoms): 145 to 283 s each on 16 vCPUs (AMD EPYC 9755, Intel Xeon 6975P-C).", "r²SCAN+rVV10 rough relaxation of a proposed minimum in the DFT code, with the learned potential PET-MAD choosing the steps, 11 runs (69 atoms): 164 to 379 s each on 16 vCPUs (AMD EPYC 9755, Intel Xeon 6975P-C, Intel Xeon Platinum 8259CL)."]}